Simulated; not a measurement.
{"formula": "MnRh2Ir5", "space_group": "I4/mmm", "property": "electric field gradients and quadrupole couplings", "method": {"name": "r²SCAN", "program": "dft", "known_error": "These runs use the DFT code's usual PAW data, as the ground state did."}, "notes": ["The gradients are for atoms at rest. Vzz is the tensor's principal value of largest size. A coupling is the size of eQVzz/h, for the isotope's tabulated quadrupole moment Q (Stone, IAEA, INDC(NDS)-0833, 2021). A site's number counts its element's sites in the structure's order.", "Spin–orbit coupling is left out, which can move the gradients at and beside Ir. In our tests it moved some heavy elements' by next to nothing, and Bi's in Bi₂Se₃ by over half.", "The gradients are those of the magnetic state, whose order, uneven filling of the orbitals or slight distortion can give a site a gradient or an asymmetry that the structure's symmetry forbids. Where it makes a site's atoms differ, the largest is given. An NQR line leaves out the hyperfine field of that order, which would split it.", "The remaining notes are on the crystal's structure and ground state.", "r²SCAN can give a metal moments that are too large, or that the real one lacks, and can choose the wrong order."], "caution": "Some of these results are doubtful; see the notes after them.", "values": {"sites": {"Mn": {"Vzz_1e21_V_per_m2": -1.04, "asymmetry": 0.0, "isotope": "55Mn", "quadrupole_coupling_size_MHz": 8.34, "highest_NQR_line_MHz": 2.5}, "Rh": {"Vzz_1e21_V_per_m2": -0.22, "asymmetry": 0.0}, "Ir1": {"Vzz_1e21_V_per_m2": -7.95, "asymmetry": 0.0, "Vzz_axis": "along c", "isotope": "191Ir", "quadrupole_coupling_size_MHz": 157, "highest_NQR_line_MHz": 78.4}, "Ir2": {"Vzz_1e21_V_per_m2": -3.57, "asymmetry": 0.31, "Vzz_axis": "at right angles to c", "isotope": "191Ir", "quadrupole_coupling_size_MHz": 70.5, "highest_NQR_line_MHz": 35.8}}}, "structure": {"cell": {"a": 3.814, "c": 15.328}, "sites": [["Mn", "2a", 0, 0, 0], ["Rh", "4e", 0, 0, 0.2495], ["Ir", "2b", 0, 0, 0.5], ["Ir", "8g", 0, 0.5, 0.1245]], "relaxed_in": "r²SCAN", "starting_structure": "a calculated one from the Alexandria database"}, "ground_state": {"method": "r²SCAN", "program": "dft", "energy_above_hull_meV_per_atom": 18, "magnetic_order": "ferromagnetic"}, "notes_on_the_results": {"notes": ["By Löwdin's projections in the DFT code, Ir1's d orbitals hold 7.91 electrons, and dxy + dx²−y² − (dxz + dyz)/2 − dz² is +0.08, with z along the axis of Vzz; Ir2's d orbitals hold 7.89 electrons, and dxy + dx²−y² − (dxz + dyz)/2 − dz² is +0.04, with z along the axis of Vzz. These counts move charge from anions to cations, so they compare only between sites with like neighbours, and to about 0.03 electron. A positive imbalance makes Vzz more positive, but uneven p orbitals, which aren't counted, often outweigh it.", "The gradient at Ir1 and Ir2 is less sure than the known error says.", "At Mn and Rh, a coarser mesh of k-points may change the gradient by up to a quarter, or by 0.04 × 10²¹ V/m² where it is small."]}, "run_times": {"this_property": ["r²SCAN single point with electric field gradients (8 atoms, 3,888 k-points, spin-polarised): 96 s on 16 vCPUs (Intel Xeon).", "r²SCAN single point with electric field gradients on a coarser k-mesh as a check (8 atoms, 1,728 k-points, spin-polarised): 4.7 min on 4 vCPUs (Intel Xeon).", "r²SCAN single point (8 atoms, 784 k-points, spin-polarised): 98 s on 4 vCPUs (AMD EPYC).", "Together these used 51 vCPU-minutes."]}}